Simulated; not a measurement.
{"film": "amorphous In₂O₃", "defect": "one added H", "method": "Plane-wave PAW DFT in VASP 6.6.1, with the potentials In_d, Ga_d_GW, Zn, O and H, at 450 eV, in a periodic amorphous cell of about 72 metal atoms, made self-consistent at the one k-point (¼, ¼, ¼). Each run begins with a rough one in PBEsol, which in a charged cell gives a BRMIX warning, as it starts from neutral atoms. Every run is a single point at a structure that r²SCAN relaxed in our DFT code, in a cell that a learned potential had quenched. A defect's structure is a minimum from a search about one site. It needn't be the lowest there, nor its charge the stable one. The cell has one defect for about 100 O, and a uniform background cancels any charge. Its O are matched to the perfect film's by the least movement, which also names any vacant site, and a distance from the defect is from the nearest of that site and its H. r²SCAN and LAK are meta-GGAs, and HSE06 is a screened hybrid. A shift is a core electron's binding energy, as XPS sees it, less its element's mean in the perfect cell. An initial-state shift has no hole, and is that of the depth of r²SCAN's 1s level, for the metals too. A shift with the hole comes from the cost in total energy of taking an electron from one atom's O 1s, In 3d, Ga 2p or Zn 2p shell and out of the cell, while the valence electrons relax, without spin, and the atoms and the other core electrons are held. That cost less the 1s level's depth is set against its mean over eight O, or two atoms of that metal, drawn at random from the perfect cell, and the difference is added to the initial-state shift. A defect's cell is aligned with the perfect one on the levels of the half of the atoms that lie furthest from the defect. The atoms described are any hydroxyl's O, the nearest metal to any H on metal and, where electrons are trapped, the nearby metal or pair of metals whose spheres gain most s electrons in r²SCAN. Beside an H, those must also match the metals that hold the electrons in our DFT code. If that leaves no O or no metal, the most changed one is added, which is that within 4 Å whose 1s level the defect moves most, up or down. In, Ga and Zn count as bonded to O within 2.65, 2.35 and 2.5 Å, and to H within 2.45, 2.2 and 2.25, and H to O within 1.3.", "film's_making": "The film is modelled by 7 cubic, periodic and stoichiometric cells of 180 atoms, with no surface and no hydrogen of their own. A learned potential cooled each from a melt, at 30 K/ps from 1,900 to 700 K, at no pressure. Most compositions were cooled more slowly, but those like this one then tend to crystallise. 5 more of this film's cells were dropped for beginning to crystallise. r²SCAN relaxed the cells to zero pressure, though a cube keeps a shear stress of about 1 GPa, and aged them: it put a vacancy (neutral, and +2) or a proton at each O, or a hydride beside each metal atom, relaxed, undid that and relaxed again, and kept any form that was over 0.04 eV lower with no O–O or metal–metal bond. A wider search can still find lower ones. A sputtered or ALD film isn't made so, and its structure may differ.", "known_errors": "An initial-state shift can have the wrong sign beside a defect: in our first 450 or so defects, r²SCAN's hole added 0.4 to 1.0 eV at a hydroxyl, and took 0.3 to 1.0 eV from a metal with trapped electrons, 0.2 ± 0.1 from a hydride's metal and 0.1 ± 0.2 from an O beside a vacancy. Beside a charged defect that was alone, with no free carriers, the shifts would be roughly 0.2 eV higher for each positive charge and lower for each negative one, which can be 100% of them, and that isn't added. The few drawn atoms leave the zero of the shifts with a hole unsure by about 0.04 eV, or 8% of a shift of 0.5 eV. In five defects' cells, a cutoff of 600 eV or four k-points moved r²SCAN's shifts by at most 0.01 eV, or 2% of their mean size. Between gases, such shifts were within about 5% of those of PySCF with all electrons, though each metal had only two or three gases. No larger cell was tried, and no second code has repeated a film.", "lab_check": "Against hydroxyls' measured O 1s shifts in eight crystalline hydroxides and oxyhydroxides, r²SCAN's were 14% (0.16 eV) off on average, mostly too small, which passes our bar of 25%. LAK's and HSE06's were 12% off. In amorphous InGaZnO₄, ZnGa₂O₄ and ZnAl₂O₄, seven separations of O 1s from a metal's line, less the same in that metal's own oxide, were 92% (0.23 eV) off in r²SCAN, which misses that bar, though the sources themselves scatter by 0.1 to 0.3 eV. The shifts of metal–metal bonds in GaSe and InSe had the right sign and were 33% too small, but are too few for a test. No shift at a vacancy or a hydride was checked.", "series": "XPS shifts: added H atoms in amorphous In₂O₃", "cell": {"name": "cell 1, site 159", "atoms_with_no_defect": "In72 O108", "side_Å": 13.46, "film's_density_g/cm³": 6.77}, "charge": "−1", "hydrogen_is": "H on metal", "atoms_within_4_Å_of_the_defect_or_described_below,_by_their_numbers_in_this_cell,_xyz_in_Å": "H 180: 0.00 0.00 0.00; In 36: -1.22 -1.05 0.88; In 47: 1.71 0.22 1.41; O 159: 1.82 -0.49 -1.88; O 87: 0.02 -0.69 2.61; O 72: 0.56 2.00 1.74; O 149: 2.03 -1.71 0.66; O 140: -2.56 -0.66 -0.85; In 52: 1.04 -2.34 -1.09; O 122: -0.60 -3.01 0.31; In 53: -0.47 3.31 0.39; O 154: 0.92 3.20 -1.12; In 59: 0.65 -0.01 -3.45; O 85: -0.32 -2.16 -2.75; O 88: -1.37 0.51 -3.21; O 76: 3.32 1.20 0.35; O 81: -2.08 2.83 -0.77; O 135: -2.95 -0.56 1.98; In 35: -2.87 1.27 -1.78", "about_this_form": ["This form came from a search for H on metal, which usually isn't the lowest at this charge: in r²SCAN a hydroxyl beside a metal–metal bond is often lower."], "atoms": [{"line": "O 1s of atom 81", "is": "the most changed O within 4 Å", "neighbours_(and_how_many_O_each_metal_has)": "In at 2.02 Å (6 O), In at 2.04 Å (5 O), In at 2.18 Å (6 O)", "from_the_defect_Å": 3.59, "in_the_perfect_film": "In at 2.03 Å (6 O), In at 2.06 Å (5 O), In at 2.22 Å (6 O)", "moved_from_there_Å": 0.24, "initial-state_shift_in_r²SCAN_eV": -0.49, "of_which_the_change_from_the_perfect_film_eV": -0.29, "shift_with_the_hole_eV": {"r²SCAN": -0.32, "LAK": -0.32, "HSE06": -0.34}}, {"line": "In 3d of atom 36", "is": "the nearest metal to an H on metal", "neighbours": "O at 2.11, 2.13, 2.16 and 2.22 Å; H at 1.83 Å; nearest metal In at 3.19 Å", "from_the_defect_Å": 1.83, "in_the_perfect_film": "O at 2.09, 2.11, 2.14, 2.27, 2.33 and 2.35 Å; nearest metal In at 3.00 Å", "moved_from_there_Å": 0.7, "initial-state_shift_in_r²SCAN_eV": 0.1, "of_which_the_change_from_the_perfect_film_eV": -0.06, "shift_with_the_hole_eV": {"r²SCAN": -0.05, "LAK": -0.07, "HSE06": -0.06}}], "other_atoms_within_4_Å": {"columns": "the atom (and its neighbours), its distance from the defect in Å, its initial-state shift in r²SCAN, and the change in that from the perfect film, in eV", "rows": ["In 47 (5 O and 1 H, was 5 O) 2.23 -0.24 -0.08", "O 159 (In3) 2.67 -0.23 -0.12", "O 87 (In4) 2.70 -0.03 -0.15", "O 72 (In3) 2.70 -0.07 -0.07", "O 149 (In3) 2.74 -0.71 -0.10", "O 140 (In4) 2.78 -0.15 -0.01", "In 52 (5 O) 2.79 -0.17 0.10", "O 122 (In4) 3.08 0.21 -0.06", "In 53 (5 O) 3.37 -0.37 -0.08", "O 154 (In3) 3.51 -0.19 -0.08", "In 59 (5 O) 3.51 0.15 -0.05", "O 85 (In4) 3.51 -0.37 -0.01", "O 88 (In4) 3.53 0.21 -0.03", "O 76 (In3, was In4) 3.55 -0.13 -0.10", "O 135 (In3, was In4) 3.60 0.04 0.17", "In 35 (6 O) 3.61 -0.36 -0.17"]}, "initial-state_shifts_in_r²SCAN_of_the_cell's_108_O": {"mean_change_from_the_perfect_film_of_the_12_within_4_Å_eV": -0.07, "greatest_eV": {"here": 0.66, "at_the_same_sites_in_the_perfect_film": 0.79}, "number_over_+0.8_eV": {"here": 0, "at_the_same_sites_in_the_perfect_film": 0}}, "rough_addition_to_the_shifts_beside_the_defect_if_it_were_alone,_with_no_background_or_free_carriers,_as_a_point_charge_in_the_film's_calculated_static_permittivity_eV": -0.15, "mean_seconds_for_one_hole_on_16_vCPUs,_with_the_last_two_starting_from_r²SCAN's_orbitals": {"the start in PBEsol": 221, "r²SCAN": 318, "LAK": 452, "HSE06": 2229}, "run_times": ["r²SCAN ground state, with core levels and field gradients, in VASP, 2 runs (180 to 181 atoms): 590 to 620 s each on 16 vCPUs (Intel Xeon).", "single points with a core hole in r²SCAN, then LAK, then HSE06, in VASP, 2 runs (181 atoms): 2,985 to 3,456 s each on 16 vCPUs (AMD EPYC).", "LAK ground state, with core levels and field gradients, in VASP (181 atoms): 1,354 s on 16 vCPUs (Intel Xeon).", "HSE06 ground state, with core levels and field gradients, in VASP (181 atoms): 2,469 s on 16 vCPUs (AMD EPYC)."]}